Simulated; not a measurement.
{"series": "Ions by the loss of H from GeH₄₋ₙ(NH2)ₙ, in the gas", "what_changes": "the number of H ligands that NH2 replaces, n", "about": "These values are gathered from the members' own records, and the series may have further members that aren't given here. A pair of members is compared in the methods that have both. The methods disagree on it if two put it in opposite orders, each by more than any stated margin, and it's otherwise too close to tell if one is within that margin. Signs are counted likewise. A percentage is null where the mean size is within the margin. Agreement between methods doesn't show that they're right.", "quantities": [{"quantity": "the threshold at 0 K of dissociative attachment, with the electron on what is lost, in eV", "methods_and_checks": ["A threshold is the least energy that an electron has to bring for the parts at rest, with no barrier or resonance calculated, and a negative one means that the step gives out energy. Single points in PySCF, in a triple-zeta basis with diffuse functions (quadruple zeta for CCSD(T)), on ωB97X-D3(BJ) structures, with a shared spin–orbit shift and, unless the value is vertical, zero-point energy. A member may never have been made. Each ion has the lowest form that any start reached. Other isomers weren't searched for, and may lie lower. Thresholds of attachment aren't checked against measurements."], "members": [{"member": "e⁻ + GeH4 → GeH3 + H⁻", "ωB97M-V": 2.79, "PBE0-D3(BJ)": 2.88, "r²SCAN-D4": 2.8, "B2GP-PLYP-D3(BJ)": 3.01, "CCSD(T)": 2.88}, {"member": "e⁻ + GeH3(NH2) → GeH2(NH2) + H⁻", "ωB97M-V": 2.64, "PBE0-D3(BJ)": 2.7, "r²SCAN-D4": 2.6, "B2GP-PLYP-D3(BJ)": 2.86, "CCSD(T)": 2.76}, {"member": "e⁻ + GeH2(NH2)2 → GeH(NH2)2 + H⁻", "ωB97M-V": 2.65, "PBE0-D3(BJ)": 2.7, "r²SCAN-D4": 2.58, "B2GP-PLYP-D3(BJ)": 2.88, "CCSD(T)": 2.78}, {"member": "e⁻ + GeH(NH2)3 → Ge(NH2)3 + H⁻", "ωB97M-V": 2.65, "PBE0-D3(BJ)": 2.69, "r²SCAN-D4": 2.56, "B2GP-PLYP-D3(BJ)": 2.87, "CCSD(T)": 2.79}], "agreement": {"margin": 0.05, "all methods": {"on_each_member's_sign": {"agree": 4, "disagree": 0}, "on_each_pair's_order": {"agree": 3, "disagree": 0, "too_close_to_tell": 3}}, "PBE0-D3(BJ) against ωB97M-V": {"on_each_member's_sign": {"agree": 4, "disagree": 0}, "on_each_pair's_order": {"agree": 3, "disagree": 0, "too_close_to_tell": 3}, "mean_difference": 0.06, "mean_absolute_difference_as_percent_of_the_mean_size": 2.2, "mean_absolute_difference_in_changes_between_members_as_percent_of_their_mean_size": 35.6}, "r²SCAN-D4 against ωB97M-V": {"on_each_member's_sign": {"agree": 4, "disagree": 0}, "on_each_pair's_order": {"agree": 3, "disagree": 0, "too_close_to_tell": 3}, "mean_difference": -0.0475, "mean_absolute_difference_as_percent_of_the_mean_size": 2.0, "mean_absolute_difference_in_changes_between_members_as_percent_of_their_mean_size": 73.3}, "B2GP-PLYP-D3(BJ) against ωB97M-V": {"on_each_member's_sign": {"agree": 4, "disagree": 0}, "on_each_pair's_order": {"agree": 3, "disagree": 0, "too_close_to_tell": 3}, "mean_difference": 0.222, "mean_absolute_difference_as_percent_of_the_mean_size": 8.3, "mean_absolute_difference_in_changes_between_members_as_percent_of_their_mean_size": 6.7}, "CCSD(T) against ωB97M-V": {"on_each_member's_sign": {"agree": 4, "disagree": 0}, "on_each_pair's_order": {"agree": 3, "disagree": 0, "too_close_to_tell": 3}, "mean_difference": 0.12, "mean_absolute_difference_as_percent_of_the_mean_size": 4.5, "mean_absolute_difference_in_changes_between_members_as_percent_of_their_mean_size": 35.6}}}, {"quantity": "the threshold at 0 K of dissociative ionisation, in eV", "methods_and_checks": ["A threshold is the least energy that an electron has to bring for the parts at rest, with no barrier or resonance calculated, and a negative one means that the step gives out energy. Single points in PySCF, in a triple-zeta basis with diffuse functions (quadruple zeta for CCSD(T)), on ωB97X-D3(BJ) structures, with a shared spin–orbit shift and, unless the value is vertical, zero-point energy. A member may never have been made. Each ion has the lowest form that any start reached. Other isomers weren't searched for, and may lie lower. The check that follows covers only the members that are marked as within it. On 16 measured thresholds of dissociative ionisation (of halomethanes, three hydrides and three carbonyls), ωB97M-V is off by a mean of 0.25 eV (2.1%), which passes the limit of 3% that was set beforehand, as do its trends."], "members": [{"member": "e⁻ + GeH4 → GeH3⁺ + H + 2 e⁻", "ωB97M-V": 11.45, "PBE0-D3(BJ)": 11.47, "r²SCAN-D4": 11.63, "B2GP-PLYP-D3(BJ)": 11.42, "CCSD(T)": 11.58}, {"member": "e⁻ + GeH3(NH2) → GeH2(NH2)⁺ + H + 2 e⁻", "ωB97M-V": 10.21, "PBE0-D3(BJ)": 10.17, "r²SCAN-D4": 10.25, "B2GP-PLYP-D3(BJ)": 10.15, "CCSD(T)": 10.28}, {"member": "e⁻ + GeH2(NH2)2 → GeH(NH2)2⁺ + H + 2 e⁻", "ωB97M-V": 9.66, "PBE0-D3(BJ)": 9.59, "r²SCAN-D4": 9.65, "B2GP-PLYP-D3(BJ)": 9.6, "CCSD(T)": 9.74}, {"member": "e⁻ + GeH(NH2)3 → Ge(NH2)3⁺ + H + 2 e⁻", "ωB97M-V": 9.44, "PBE0-D3(BJ)": 9.35, "r²SCAN-D4": 9.44, "B2GP-PLYP-D3(BJ)": 9.39, "CCSD(T)": 9.53}], "agreement": {"margin": 0.05, "all methods": {"on_each_member's_sign": {"agree": 4, "disagree": 0}, "on_each_pair's_order": {"agree": 6, "disagree": 0}}, "PBE0-D3(BJ) against ωB97M-V": {"on_each_member's_sign": {"agree": 4, "disagree": 0}, "on_each_pair's_order": {"agree": 6, "disagree": 0}, "mean_difference": -0.045, "mean_absolute_difference_as_percent_of_the_mean_size": 0.5, "mean_absolute_difference_in_changes_between_members_as_percent_of_their_mean_size": 5.5}, "r²SCAN-D4 against ωB97M-V": {"on_each_member's_sign": {"agree": 4, "disagree": 0}, "on_each_pair's_order": {"agree": 6, "disagree": 0}, "mean_difference": 0.0525, "mean_absolute_difference_as_percent_of_the_mean_size": 0.6, "mean_absolute_difference_in_changes_between_members_as_percent_of_their_mean_size": 9.3}, "B2GP-PLYP-D3(BJ) against ωB97M-V": {"on_each_member's_sign": {"agree": 4, "disagree": 0}, "on_each_pair's_order": {"agree": 6, "disagree": 0}, "mean_difference": -0.05, "mean_absolute_difference_as_percent_of_the_mean_size": 0.5, "mean_absolute_difference_in_changes_between_members_as_percent_of_their_mean_size": 1.5}, "CCSD(T) against ωB97M-V": {"on_each_member's_sign": {"agree": 4, "disagree": 0}, "on_each_pair's_order": {"agree": 6, "disagree": 0}, "mean_difference": 0.0925, "mean_absolute_difference_as_percent_of_the_mean_size": 0.9, "mean_absolute_difference_in_changes_between_members_as_percent_of_their_mean_size": 2.9}}}, {"quantity": "the threshold at 0 K of dissociative attachment, with the electron on what remains, in eV", "methods_and_checks": ["A threshold is the least energy that an electron has to bring for the parts at rest, with no barrier or resonance calculated, and a negative one means that the step gives out energy. Single points in PySCF, in a triple-zeta basis with diffuse functions (quadruple zeta for CCSD(T)), on ωB97X-D3(BJ) structures, with a shared spin–orbit shift and, unless the value is vertical, zero-point energy. A member may never have been made. Each ion has the lowest form that any start reached. Other isomers weren't searched for, and may lie lower. Thresholds of attachment aren't checked against measurements."], "members": [{"member": "e⁻ + GeH4 → GeH3⁻ + H", "ωB97M-V": 1.92, "PBE0-D3(BJ)": 1.88, "r²SCAN-D4": 1.9, "B2GP-PLYP-D3(BJ)": 2.0, "CCSD(T)": 2.0}, {"member": "e⁻ + GeH3(NH2) → GeH2(NH2)⁻ + H", "ωB97M-V": 2.0, "PBE0-D3(BJ)": 1.98, "r²SCAN-D4": 1.98, "B2GP-PLYP-D3(BJ)": 2.06, "CCSD(T)": 2.07}, {"member": "e⁻ + GeH2(NH2)2 → GeH(NH2)2⁻ + H", "ωB97M-V": 1.97, "PBE0-D3(BJ)": 1.98, "r²SCAN-D4": 1.97, "B2GP-PLYP-D3(BJ)": 2.02, "CCSD(T)": 2.04}, {"member": "e⁻ + GeH(NH2)3 → Ge(NH2)3⁻ + H", "ωB97M-V": 1.88, "PBE0-D3(BJ)": 1.89, "r²SCAN-D4": 1.87, "B2GP-PLYP-D3(BJ)": 1.91, "CCSD(T)": 1.95}], "agreement": {"margin": 0.05, "all methods": {"on_each_member's_sign": {"agree": 4, "disagree": 0}, "on_each_pair's_order": {"agree": 3, "disagree": 0, "too_close_to_tell": 3}}, "PBE0-D3(BJ) against ωB97M-V": {"on_each_member's_sign": {"agree": 4, "disagree": 0}, "on_each_pair's_order": {"agree": 3, "disagree": 0, "too_close_to_tell": 3}, "mean_difference": -0.01, "mean_absolute_difference_as_percent_of_the_mean_size": 1.0, "mean_absolute_difference_in_changes_between_members_as_percent_of_their_mean_size": 43.9}, "r²SCAN-D4 against ωB97M-V": {"on_each_member's_sign": {"agree": 4, "disagree": 0}, "on_each_pair's_order": {"agree": 3, "disagree": 0, "too_close_to_tell": 3}, "mean_difference": -0.0125, "mean_absolute_difference_as_percent_of_the_mean_size": 0.6, "mean_absolute_difference_in_changes_between_members_as_percent_of_their_mean_size": 17.1}, "B2GP-PLYP-D3(BJ) against ωB97M-V": {"on_each_member's_sign": {"agree": 4, "disagree": 0}, "on_each_pair's_order": {"agree": 3, "disagree": 0, "too_close_to_tell": 3}, "mean_difference": 0.055, "mean_absolute_difference_as_percent_of_the_mean_size": 2.8, "mean_absolute_difference_in_changes_between_members_as_percent_of_their_mean_size": 39.0}, "CCSD(T) against ωB97M-V": {"on_each_member's_sign": {"agree": 4, "disagree": 0}, "on_each_pair's_order": {"agree": 3, "disagree": 0, "too_close_to_tell": 3}, "mean_difference": 0.0725, "mean_absolute_difference_as_percent_of_the_mean_size": 3.7, "mean_absolute_difference_in_changes_between_members_as_percent_of_their_mean_size": 7.3}}}]}